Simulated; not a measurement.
{"formula": "Zn3B7O13F", "space_group": "R3c", "property": "band gap under pressure", "method": {"name": "r²SCAN, from cells of slightly less and more volume with the shape and atoms relaxed, at 0 K", "program": "dft", "known_error": "In our tests of r²SCAN on nine mostly stiff crystals without moments, the gap's dE/d ln V was on average 1.0 eV from the measured one and its dE/dP 7 meV per GPa, though a soft crystal's error per GPa can be many times that."}, "notes": ["The remaining notes are on the crystal's structure and ground state.", "The gap in r²SCAN is typically 20 to 30% too narrow, by our tests."], "structure": {"cell": {"a": 8.462, "c": 21.126}, "sites": [["Zn", "18b", 0.0554, 0.5275, 0], ["B", "6a", 0, 0, 0.111], ["B", "18b", 0.0055, 0.5025, 0.2575], ["B", "18b", 0.1026, 0.2053, 0.9791], ["O", "6a", 0, 0, 0.4965], ["O", "18b", 0.0232, 0.2223, 0.9203], ["O", "18b", 0.0246, 0.4364, 0.6956], ["O", "18b", 0.0661, 0.3733, 0.1376], ["O", "18b", 0.1625, 0.0024, 0.6129], ["F", "6a", 0, 0, 0.3033]], "relaxed_in": "r²SCAN", "starting_structure": "a guess, made by putting other elements into another crystal's structure, and relaxing or resizing it with learned potentials"}, "values": {"gap_slope_with_pressure_meV_per_GPa": 44.7, "gap_slope_with_log_volume_eV": -6.72, "least_direct_gap_slope_with_log_volume_eV": -6.72, "hydrostatic_bulk_modulus_GPa": 151}, "ground_state": {"method": "r²SCAN", "program": "dft", "energy_above_hull_meV_per_atom": 0, "band_gap_eV": 5.04, "magnetic_order": "none"}, "notes_on_the_results": {"notes": ["With 2% less and more volume (steps of 0.02 in ln V), and the shape and atoms relaxed, the pressure changes by +3.11 and −2.91 GPa, which is a bulk modulus of 151 GPa. Each 1% of volume changes a by 0.28% and c by 0.44%.", "The r²SCAN gap changes by +131 meV when squeezed and by −138 meV when stretched, so dE/d ln V is −6.72 eV and dE/dP is 44.7 meV per GPa.", "The gap stays direct, so the least direct gap has nearly the same slope."]}, "run_times": {"this_property": ["r²SCAN relaxation in a fixed cell, 5 runs (48 atoms, 108 k-points): from 39 s (3 steps) to 50 s (5 steps) on 16 vCPUs (Intel Xeon), summing to 3.6 min.", "r²SCAN single point with band energies, 3 runs (48 atoms, 3×3×3 k-mesh, bands at 24 k-points): 13 to 18 s each on 16 vCPUs (Intel Xeon), summing to 45 s.", "Together these used 70 vCPU-minutes."]}}